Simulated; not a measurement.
{"step": "SiH3N(CH3)2* → N(CH3)2* + SiH3*", "covered_by": "Si*, 14 in the cell, or 13.4 a nm²", "face": "δ-Ni₂Si(100)", "about": "Part of a network of reactions for the thermal atomic layer deposition of Ni2Si on itself. The slab was cut from the crystal at rev-vdW-DF2's lattice (a = 5.016, b = 3.715, c = 7.040 Å), and is 6.9 Å thick, with its lowest 44% of atoms held and Ni outermost. In rev-vdW-DF2 it had the lowest surface energy, by only 1 to 3%, of 57 endings of 9 low-index faces that aren't polar, each in its smallest cell, at chemical potentials midway between those of the film's equilibria with its two neighbouring solids. In rev-vdW-DF2's tests of this slab with Cl, CO and an adatom, a finer k-mesh than the energies' moved an energy of adsorption by up to 0.007 eV (0.5%), a wider cell (where the site was the same) by 0.009 eV (0.7%), and more held layers by 0.07 eV (5.0%), where the percentages are of those energies' mean size. The film is taken to be this form of the crystal, though it may grow in another, or be amorphous.", "method": "Plane-wave PAW DFT in our DFT code. rev-vdW-DF2 made the structures and vibrations, from starts that learned potentials proposed, and r²SCAN+rVV10, optB88-vdW and RPBE are single points on those structures. optB88-vdW is close kin to rev-vdW-DF2, so their agreement shows little. RPBE has no dispersion, so it binds large fragments too weakly, to the slab and to each other. A star marks what is adsorbed. Energies are electronic, with no zero-point energy unless they say so. PET-MAD ran with D3 dispersion. The slab is Ni48Si24, with its lowest 32 atoms held, in a cell of 1.05 nm² by 25 Å, with a dipole correction. Its k-mesh is 2×2 shifted for structures and 3×3 for energies, which are extrapolated from a Gaussian smearing of 0.2 eV. Each energy had a search for lower electronic states. rev-vdW-DF2's also tested for a magnet, and the other methods have spin only where it found one. In a bond or a structure the slab's atoms are marked (s) and the layer's (l), and z is from the slab's highest atom under the layer alone. Atoms count as bonded within 1.22 times the sum of their covalent radii plus 0.1 Å, and hollows of different stacking aren't told apart. Wavenumbers are with the slab held still, so by the reduced mass the stretch of a bond to one of its atoms is too low, by up to about half where that atom is much the lighter. The layer is held still too, so the stretch of a heavy atom's bond to one of its light atoms can be several times too low. The layer serves as the surface. Its atoms stay near their places in the lowest arrangement found in which all touch the slab, and none of the slab's moves by over about 1.8 Å. Each energy is taken against that layer alone. Whatever the equation names is added to the whole layer. Whether such a layer would form, or last at a process's temperature, isn't tested here. Each reactant and product is at its lowest found, in a cell of its own with the whole layer. But SiH3N(CH3)2* was sought by landing the free molecule, so a lower form may lie behind a barrier. A path may pass through such a form, and the values still count from the given one.", "the_layer_alone_in_rev-vdW-DF2": {"copies_by_their_bonds": {"Si to 2 Ni": 4, "Si to 3 Ni and 2 Si": 4, "Si to 2 Ni and 1 Si": 2, "Si to 3 Ni and 1 Si": 2, "Si to 1 Ni": 2}, "contacts_of_bonding_length_between_copies": {"Si–Si": 18}}, "search": "The learned potential PET-MAD began 18 scans and 40 guesses with the bonds half made, and refined the lowest. DFT tried 1 of its lowest paths, and a lower one may exist. Moves between sites are taken to be faster than the step.", "known_errors": ["Against 15 barriers of small molecules on Ru, Rh, Ir and NiAl, derived from measurements (three are those of functionals that match molecular beams, one of them RPBE), the mean absolute error was 0.41 eV (46% of the mean size) in rev-vdW-DF2, 0.50 (55%) in r²SCAN+rVV10, 0.35 (39%) in optB88-vdW and 0.16 (18%) in RPBE. On average rev-vdW-DF2 put the 7 from the gas 0.56 eV (77%) too low, the 5 splittings on the surface 0.29 eV (31%) too low and the 3 recombinations 0.28 eV (22%) too high. In rev-vdW-DF2, 29 differences between them of over 0.2 eV (0.87 on average) were 58% off, and 86% had the right sign. So rev-vdW-DF2 missed our pass mark (0.2 eV and 25%, with differences under 50% off and 85% right in sign). RPBE met it. Trends between faces are barely tested. No measured case had a halogen, a precursor or a large ligand, or was on Mo or a silicide.", "That check is of clean faces. Among spectators only two values were checked, water's binding among O on Ru and CO's barrier to burning among O on Rh (with 0.44 of a layer, against the measured 0.5), and the mean absolute error was 0.18 eV (20% of the mean size) in rev-vdW-DF2, 0.33 (37%) in r²SCAN+rVV10, 0.18 (21%) in optB88-vdW and 0.27 (30%) in RPBE. These are too few for a pass.", "A lower arrangement may exist. A fragment that is no step's reactant has seldom had such a start.", "Of 161 random states and tops on covered faces, a search twice as long from another seed found one lower by over 0.1 eV for 29 (18%), by 1.12 eV at most, and only a higher one for 25. It found one for 1 of the 2 that had none.", "In 14 random cases with no spin in the narrower cells, VASP's r²SCAN+rVV10 gave the saddles' heights over their two ends within 0.008 eV of this program's on average (1.0% of their mean size), and 0.04 eV at worst."], "outcome": "The top is a saddle that was converged on DFT's forces, with a negative curvature along its mode. DFT relaxations from its two sides gave the structures before and after it. Those could stop at 0.05 eV/Å, so either may be a shelf and no true minimum.", "top_above_the_reactants_eV": {"covered": {"rev-vdW-DF2": 0.52, "r²SCAN+rVV10": 0.53, "optB88-vdW": 0.56, "RPBE": 0.51, "range": "0.05 eV, 9% of their mean size (0.04 eV without RPBE)"}, "clean": {"rev-vdW-DF2": 0.89, "r²SCAN+rVV10": 0.93, "optB88-vdW": 0.89, "RPBE": 1.05}}, "top_above_the_free_molecule_eV": {"covered": {"rev-vdW-DF2": -0.48, "r²SCAN+rVV10": -0.76, "optB88-vdW": -0.4, "RPBE": 0.64, "range": "1.40 eV, 246% of their mean size (0.36 eV without RPBE)", "signs": "differ, but only by RPBE's"}, "clean": {"rev-vdW-DF2": -1.37, "r²SCAN+rVV10": -1.62, "optB88-vdW": -1.27, "RPBE": -0.09}}, "rise_of_the_top_from_the_clean_face_eV": {"rev-vdW-DF2": 0.89, "r²SCAN+rVV10": 0.87, "optB88-vdW": 0.87, "RPBE": 0.74, "range": "0.15 eV, 18% of their mean size (0.02 eV without RPBE)", "signs": "agree"}, "rates": {"about": "By transition-state theory, at kT/h over the highest in free energy of the top and the two sides, with no tunnelling, diffusion or count of equivalent paths. Where two fragments meet, a constant is per site, and is to be multiplied by both coverages. The adsorbate's atoms vibrate harmonically on a rigid slab, with imaginary modes and those under 50 cm⁻¹ raised to that, which understates the entropy of what is loosely bound. They leave out the layer's own vibrations and the entropy of its arrangements. The products apart have no energy here, so no rise to them is counted.", "°C": [200, 300, 400], "forward": {"rev-vdW-DF2_zero_point_change_to_the_top_eV": -0.05, "rev-vdW-DF2_prefactor_over_the_top_at_300_°C_per_s": "3.5e+12", "log10_rate_constant_per_s": {"rev-vdW-DF2": [7.5, 8.4, 9.0], "r²SCAN+rVV10": [7.4, 8.3, 8.9], "optB88-vdW": [7.1, 8.0, 8.7], "RPBE": [7.5, 8.4, 9.1], "range": [0.4, 0.4, 0.4], "range_without_RPBE": [0.4, 0.4, 0.3]}}, "from_the_gas": {"about": "Of an ideal gas that is trapped at every collision, and then either leaves or takes this step, on 15 sites a nm².", "collisions_per_site_and_s_at_10_Pa": [9300.0, 8500.0, 7800.0], "log10_chance_per_collision": {"rev-vdW-DF2": [-1.0, -1.7, -2.1], "r²SCAN+rVV10": [0.0, -0.1, -0.3], "optB88-vdW": [-1.8, -2.4, -2.7], "RPBE": [-12.9, -11.6, -10.6], "range": [12.9, 11.5, 10.3], "range_without_RPBE": [1.8, 2.3, 2.4]}}}, "in_rev-vdW-DF2": {"apart": {"SiH3N(CH3)2*": "N to 1 Si", "SiH3*": "Si to 1 Si"}, "along_the_path": {"before": {"eV_against_the_top_on_the_structures_mesh": -0.51, "parting_N5–Si10_Å": 1.84, "bonded": "N to 1 Si"}, "top": {"eV_against_the_top_on_the_structures_mesh": 0.0, "parting_N5–Si10_Å": 2.02, "bonded": "N to 1 Si; Si to 1 Si"}, "after": {"eV_against_the_top_on_the_structures_mesh": -1.16, "parting_N5–Si10_Å": 4.15, "bonded": "N to 1 Si; Si to 1 Si"}}, "at_the_top": {"bonds_to_the_slab_Å": {"N5–Si(l)": [1.9], "Si10–Si(l)": [2.84]}, "own_bonds_Å": {"C1–N5": 1.48, "N5–C6": 1.49, "N5–Si10": 2.02, "Si10–H11": 1.52, "Si10–H12": 1.5, "Si10–H13": 1.5}, "bader_charge_e": -0.29, "bader_charges_e": {"C1": 0.28, "N5": -1.47, "C6": 0.27, "Si10": 2.39}, "work_function_eV": {"the_layer_alone": 4.92, "with_it": 4.07}, "wavenumbers_cm-1": "152i 61 77 117 179 210 230 245 266 307 316 399 481 561 618 818 866 951 966 995 1074 1097 1144 1196 1382 1408 1416 1426 1441 1444 1936 2115 2134 2925 2929 2995 3005 3021 3032", "structure_Å": "C1 0.00 0.00 3.63; H2 0.17 0.24 4.70; H3 0.73 0.55 3.03; H4 0.14 -1.08 3.48; N5 -1.38 0.39 3.25; C6 -2.33 -0.39 4.10; H7 -2.11 -0.22 5.16; H8 -3.37 -0.08 3.89; H9 -2.23 -1.47 3.87; Si10 -1.61 2.37 3.55; H11 -2.05 3.74 3.06; H12 -0.13 2.59 3.71; H13 -2.29 2.20 4.87; Si(l) -1.92 0.25 1.43; Si(l) -3.53 1.96 1.51"}}, "notes": ["SiH3N(CH3)2* is bound differently on the clean face (N to 1 Ni; Si to 2 Ni and 1 Si; H to 1 Ni (×2)), so the two faces' values are of unlike states.", "SiH3N(CH3)2* is taken as it lands from the gas, with no full bond from its Si to the slab. A form with one may be much lower, and may be the one in which it lands on another face.", "The two faces' tops are bound in unlike ways, so their difference includes a change of path.", "In RPBE the reactant lies above the free molecule at this structure, so barriers and rates from that state mean little there."], "doubts": ["Some of these results are doubtful; see the notes after them."], "notes_on_the_results": {"doubts": ["SiH3N(CH3)2* moves an atom of the slab or the layer by 1.1 Å, so it doesn't simply lie on the face as that was cut.", "In rev-vdW-DF2 1 of 5 starts of SiH3N(CH3)2* on the clean face didn't stay as they were. The lowest of those became SiH2N(CH3)2* + H*, 0.04 eV below the given state, which may be short-lived.", "On PET-MAD 17 of 112 starts of SiH3N(CH3)2* on the clean face broke up, so it may split as it lands. Its state is only the lowest that stayed whole.", "SiH3* moves an atom of the slab or the layer by 0.84 Å, so it doesn't simply lie on the face as that was cut.", "The top moves an atom of the slab or the layer by 0.89 Å, so it doesn't simply lie on the face as that was cut."]}, "run_times": ["a search for a fragment's layers with the learned potential PET-MAD (97 atoms): 3,870 s on 16 vCPUs (AMD EPYC).", "anneals by molecular dynamics, and relaxations with a learned potential, and not DFT (86 atoms): 100 s on one shared H100.", "relaxations with a learned potential, and not DFT (86 atoms): 1 s on one shared H100.", "rev-vdW-DF2 relaxation of a slab in our DFT code, 5 runs (86 atoms): 56 to 94 s each on 16 vCPUs (AMD EPYC).", "rev-vdW-DF2 single point on a slab in our DFT code, with a search for lower electronic states, 4 runs (86 to 99 atoms): 45 to 619 s each on 16 vCPUs (AMD EPYC, Intel Xeon).", "a search for a fragment's poses with the learned potential PET-MAD (99 atoms): 908 s on 16 vCPUs (AMD EPYC).", "a search for a step's saddles with the learned potential PET-MAD (99 atoms): 1,172 s on 16 vCPUs (AMD EPYC).", "rev-vdW-DF2 search for a saddle and its ends in our DFT code, with the learned potential PET-MAD choosing the steps (99 atoms): 512 s on 16 vCPUs (AMD EPYC).", "r²SCAN+rVV10 single point on a slab in our DFT code, with a search for lower electronic states, 2 runs (86 to 99 atoms): 115 to 141 s each on 16 vCPUs (AMD EPYC).", "optB88-vdW single point on a slab in our DFT code, with a search for lower electronic states, 2 runs (86 to 99 atoms): 50 to 66 s each on 16 vCPUs (AMD EPYC, Intel Xeon).", "RPBE single point on a slab in our DFT code, with a search for lower electronic states, 2 runs (86 to 99 atoms): 58 to 102 s each on 16 vCPUs (AMD EPYC, Intel Xeon).", "rev-vdW-DF2 force constants of an adsorbate by finite differences in our DFT code, 3 runs (99 atoms): 438 to 1,294 s each on 16 vCPUs (AMD EPYC, Intel Xeon)."]}